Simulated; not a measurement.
{"formula": "Mg5Hg3", "space_group": "P6_3/mcm", "property": "plasma frequency and Fermi velocity", "method": {"name": "r²SCAN", "program": "The DFT code and BoltzTraP2 26.3.1", "known_error": "In our tests on 28 metals, its plasma frequencies missed the measured ones by 13% in the median and were mostly too high, most of all in the magnets Fe and FeSn, at 1.7 and 2.6 times the measured."}, "notes": ["BoltzTraP2 interpolated the bands from 2300 irreducible k-points. The sums over the Fermi surface are at 300 K, without spin–orbit coupling. The plasma frequency is Drude's, unscreened. All electrons are taken to have one mean free path λ, which isn't calculated. Correlations that make electrons heavier are left out."], "caution": "The crystal's structure or ground state is in some doubt; see the notes after the results.", "structure": {"cell": {"a": 8.218, "c": 5.898}, "sites": [["Mg", "4d", "1/3", "2/3", 0], ["Mg", "6g", 0.2584, 0, 0.25], ["Hg", "6g", 0.6145, 0, 0.25]], "relaxed_in": "r²SCAN", "starting_structure": "a measured one from the Crystallography Open Database"}, "values": {"plasma_frequency_eV": 5.34, "rms_fermi_velocity_1e5_m_per_s": 9.34, "resistivity_times_mean_free_path_1e-16_ohm_m2": 17.2, "lowest_plasma_frequency_eV": 5.15, "highest_plasma_frequency_eV": 5.69, "resistivity_times_mean_free_path_along_best_axis_1e-16_ohm_m2": 15.0, "resistivity_times_mean_free_path_along_worst_axis_1e-16_ohm_m2": 18.5}, "ground_state": {"method": "r²SCAN", "program": "dft", "energy_above_hull_meV_per_atom": 0, "magnetic_order": "none"}, "notes_on_the_results": {"notes": ["The plasma frequency is 5.15 eV in the ab plane and 5.69 along c, with a root mean square of 5.34. On their own k-mesh, these sums have 0.27 states per eV and atom at the Fermi level.", "The resistivity times λ is 18.5 × 10⁻¹⁶ Ω m² in the ab plane and 15.0 along c, with a harmonic mean of 17.2.", "The remaining notes are on the crystal's structure and ground state.", "Learned potentials relaxed some other structures of this formula and put them higher, and DFT didn't calculate them, so one may still be lower."]}, "run_times": {"this_property": ["r²SCAN single point with band energies, 11 runs (16 atoms, 175 k-points): from 9 s (bands at 35 k-points) to 2.0 min (bands at 2,300 k-points) on 16 vCPUs (AMD EPYC), summing to 6.1 min.", "BoltzTraP2, band interpolation and Boltzmann transport, 6 runs (16 atoms, 6 bands): from 8 s (35 irreducible k-points) to 62 s (2,300 irreducible k-points) on 4 vCPUs (AMD EPYC), summing to 1.8 min.", "Together these used 1.8 vCPU-hours."]}}